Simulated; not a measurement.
{"formula": "La3Co7C2", "space_group": "R-3m", "property": "a calculation that gave no result", "of": {"calculation": "magnetocrystalline anisotropy", "settings": {"functional": "r2SCAN", "self-consistent": false}}, "method": {"name": "magnetocrystalline anisotropy, for the crystal as relaxed in r²SCAN", "program": "dft"}, "notes": ["The remaining notes are on the crystal's structure and ground state.", "r²SCAN puts the magnetic metals Cr, Fe and Co too low in energy beside many of their compounds, so one that has been made can seem unstable, most of all where that element is among its competing phases.", "r²SCAN can give a metal moments that are too large, or that the real one lacks, and can choose the wrong order."], "structure": {"cell": {"a": 5.151, "c": 21.217}, "sites": [["La", "3a", 0, 0, 0], ["La", "6c", 0, 0, 0.1444], ["Co", "3b", 0, 0, 0.5], ["Co", "18h", 0.1611, 0.8389, 0.394], ["C", "6c", 0, 0, 0.3295]], "relaxed_in": "r²SCAN", "starting_structure": "a calculated one, made by putting other elements into a structure from the Materials Project or the Crystallography Open Database and relaxing it with the learned potential PET-OMat"}, "ground_state": {"method": "r²SCAN", "program": "dft", "energy_above_hull_meV_per_atom": 151, "magnetic_order": "antiferromagnetic"}, "notes_on_the_results": {"notes": ["The anisotropy is not settled, since spin–orbit coupling cants the spins or mixes the levels too strongly for second variation to hold. Second variation gives K = −0.208 MJ/m³, which isn't given as a value. Spin–orbit coupling is added to the collinear state by second variation. In r²SCAN the spin moments within atomic spheres are Co1 ±1.30, Co2 ±0.33 μB. The magnetic atoms are taken to be those of Co1. The finest k-mesh has 1,024 points, with 179 empty bands and a smearing of 0.1 eV."]}, "run_times": {"this_calculation": ["r²SCAN single point with force-theorem magnetic anisotropy, 2 runs (24 atoms, 128 k-points, spin-polarised): 72 s and 4.4 min (1,024-point k-mesh for the non-self-consistent bands) on 16 vCPUs (AMD EPYC).", "pymatgen, Ewald sums of magnetic dipoles: 1 s on 4 vCPUs (AMD EPYC).", "Together these used 90 vCPU-minutes."]}}